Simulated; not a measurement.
{"material": "amorphous Sn₆₇Ga₁₉Zn₁₄ oxide", "nominal_atomic_percent": {"Ga": 6.87, "O": 63.83, "Sn": 24.23, "Zn": 5.06}, "how_its_cells_were_made": "The learned potential PET-MAD-S 1.6 cooled 6 melts of about 99 atoms (starting temperature 3400 to 3600 K) at 74 to 80 K/ps, with its pressure corrected to DFT's, to 45% of their starting temperature, and then to 300 K in a few ps. VASP, in r²SCAN+rVV10 without spin, then relaxed each glass's atoms and volume at 0 K. Springs kept the hot anions from pairing. So fast a quench leaves more disorder than a real glass has, and the composition may really crystallise or unmix.", "cell": "Number 3 of 6. One cell's values scatter about the glass's.", "atoms_in_the_cell": {"Ga": 6, "O": 62, "Sn": 24, "Zn": 5}, "structure": {"method": "A learned potential's quench, last relaxed in r²SCAN+rVV10 by our DFT code.", "cubic_cell_side_angstrom": 10.56, "positions_angstrom": {"Ga": [[4.68, 8.41, 7.73], [4.39, 0.34, 1.69], [4.64, 0.43, 8.81], [7.77, 5.88, 6.85], [2.03, 3.64, 6.72], [6.54, 0.81, 4.06]], "O": [[2.55, 6.96, 1.36], [0.6, 2.44, 6.66], [7.6, 2.13, 3.12], [3.42, 2.73, 5.82], [2.16, 0.34, 4.87], [5.98, 1.15, 7.56], [10.2, 7.94, 1.77], [2.57, 3.81, 3.23], [8.5, 9.64, 8.12], [2.18, 2.46, 10.16], [7.32, 3.9, 6.78], [3.06, 4.63, 0.58], [0.81, 5.93, 9.85], [7.47, 8.36, 0.75], [8.53, 0.39, 0.7], [3.28, 7.38, 6.54], [2.84, 1.34, 1.96], [3.16, 6.5, 3.78], [9.78, 10.53, 3.42], [1.16, 8.48, 4.59], [9.23, 3.99, 4.8], [9.44, 7.79, 9.48], [0.06, 6.3, 3.74], [7.73, 4.88, 2.66], [6.84, 10.09, 2.63], [10.07, 3.73, 9.57], [5.47, 7.9, 4.06], [0.12, 4.66, 1.89], [5.68, 9.37, 8.96], [8.75, 7.51, 6.19], [5.5, 6.24, 1.46], [4.5, 9.08, 1.44], [3.97, 7.16, 9.14], [0.64, 2.26, 3.85], [8.9, 1.42, 5.71], [1.75, 9.47, 1.47], [5.66, 4.29, 9.73], [0.17, 0.29, 9.62], [2.41, 4.6, 8.22], [0.53, 10.12, 6.77], [4.74, 0.86, 3.48], [7.8, 2.91, 0.38], [1.73, 8.42, 9.2], [8.4, 5.75, 0.45], [7.34, 6.34, 8.6], [5.25, 1.26, 0.29], [7.03, 10.07, 5.39], [5.12, 4.73, 4.04], [0.1, 2.05, 1.1], [6.14, 2.37, 5.15], [5.85, 7.55, 6.6], [4.14, 2.31, 8.51], [5.15, 3.56, 1.67], [3.24, 10.45, 10.07], [3.68, 9.91, 7.26], [7.03, 5.9, 5.15], [8.64, 1.92, 8.22], [4.82, 4.98, 6.89], [0.77, 7.59, 7.17], [8.03, 7.76, 3.2], [1.29, 4.96, 5.65], [9.54, 5.22, 7.36]], "Sn": [[7.14, 3.97, 4.35], [2.09, 6.54, 8.3], [6.77, 4.57, 0.86], [0.18, 0.78, 5.17], [10.47, 9.14, 8.47], [4.17, 3.06, 10.41], [9.22, 6.21, 2.25], [2.22, 9.16, 6.11], [6.07, 8.06, 2.13], [3.03, 1.94, 3.94], [0.65, 4.3, 3.89], [1.13, 4.11, 0.19], [7.73, 0.47, 7.06], [1.57, 0.72, 0.48], [8.77, 9.43, 2.0], [5.26, 2.98, 6.88], [9.32, 1.87, 10.08], [3.91, 5.18, 2.39], [9.31, 3.25, 6.77], [9.4, 5.81, 9.3], [4.65, 6.3, 5.27], [7.22, 8.07, 5.09], [1.49, 7.8, 2.79], [3.04, 8.48, 0.13]], "Zn": [[7.46, 8.42, 9.36], [10.51, 6.77, 5.65], [9.5, 1.83, 2.68], [5.4, 5.79, 8.62], [6.93, 1.43, 1.29]]}}, "density": {"method": "The volume that VASP's r²SCAN+rVV10 gave after the learned potential's quench.", "known_error": "It was 4% from the measured density (root mean square) in 45 oxide glasses and dense films.", "g_per_cm3": 6.47}, "thermal_conductivity": {"method": "Calculated by the harmonic theory of Allen and Feldman, in r²SCAN+rVV10 without spin, by our plane-wave PAW DFT code. That relaxed the cell's atoms again at its volume, to 0.003 eV/Å, and found its force constants by perturbation theory, at 500 eV and Γ. They were interpolated to 4×4×4 wavevectors, with the long-ranged forces of the Born charges. A mode's diffusivity sums its couplings to the others by the heat flux, and we gave that sum's delta function a Gaussian's standard deviation of 1.1 meV, which is four spacings of the lower half of the modes. The modes have Bose–Einstein statistics, and the structure is frozen at every temperature. Anharmonicity, the long free paths of sound waves, any electrons' heat and a film's interfaces are left out.", "known_error": "It usually reads low, and it failed its check on films. For about 55 bulk oxide glasses at room temperature, it gave a median 0.8 of the measured value, and 0.65 to 1.1 for eight in ten. About a quarter of those were measured as diffusivities, which we multiplied by our own heat capacities. For 19 oxide and nitride films the median was 0.8 too, but that range was 0.5 to 1.6, and it predicted the changes between one laboratory's films no better than assuming none. In–Zn and In–Ga–Zn oxides read 0.45 to 0.75, and no oxide of Hf or Zr could be checked. Other temperatures are nearly unchecked, and the cold values can be much lower still, as Si₃N₄'s was at 100 K.", "at_300_k_w_per_m_k": 0.884, "along_x_y_and_z_at_300_k_w_per_m_k": [0.894, 0.911, 0.845], "by_temperature_w_per_m_k": {"100 K": 0.457, "150 K": 0.623, "200 K": 0.742, "250 K": 0.825, "300 K": 0.884, "400 K": 0.956, "500 K": 0.995, "600 K": 1.02}}, "dielectric_response": {"method": "Perturbation theory in r²SCAN+rVV10 by our DFT code, on a shifted 2×2×2 mesh, with the ions' part from the harmonic modes at Γ. One soft mode can dominate that part in a cell.", "known_error": "These weren't themselves checked against measurements. In 356 oxide cells both constants were a median 2% above those of a method in VASP, whose static constant erred by about 25% against measured oxides. That one was 1.6 to 1.8 times too high for five of nine films with much La or Zr, and only 0.4 to 0.6 of the four highest measured constants, those of Nb₂O₅, SrTa₂O₆, LaLuO₃ and a bismuth borate.", "electronic_dielectric_constant": 4.3, "static_dielectric_constant": 15.7, "mean_born_charges_e": {"Ga": 3.04, "O": -2.09, "Sn": 4.17, "Zn": 2.27}}, "run_times": ["r²SCAN+rVV10 relaxation, perturbation theory with a field and Allen–Feldman sums in our DFT code (97 atoms): 509 s on 16 vCPUs (AMD EPYC)."]}